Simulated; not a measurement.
{"formula": "LiNbO3", "space_group": "R3c", "property": "point defect", "of": {"defect": "La on Li's site"}, "method": {"name": "DD-RSH-CAM supercell at one k-point, with the atoms relaxed from where r²SCAN left them after a search in PBEsol, and corrected for its size, with r²SCAN's changes of energy in a larger supercell of 190 atoms", "program": "VASP 6.6.1, with our DFT code for the band gap and the permittivities, and pydefect 0.10.1 for the correction", "known_error": "This sort of defect wasn't checked systematically, but donors' levels deeper than 0.1 eV were 0.4 eV from measured ones on average, and anion vacancies' 0.2 eV; those tests had no larger supercell and no relaxation in the hybrid. This method failed a later check on impurities of many sorts, though it would have passed without the cases in Ge. It missed 6 of 24 measured levels, and we allowed at most a fifth. With each missed one put at a band edge, it was off by 19% of the gap on average, and a guess of mid-gap by 28%. That leaves out 82 more, which it hadn't settled or hadn't been run for. Of the 17 in hosts other than Ge it missed 3, and was off by 14%, against that guess's 25%."}, "notes": ["Charges from +3 to 0 were calculated, in a supercell of 80 atoms whose images lie 10.3 Å apart. There, at one mean-value k-point, away from Γ, VASP relaxed 14 defect structures with PBEsol, and then, with r²SCAN, the best at each charge that the defect held. A relaxation stops, often at its first step in the second functional, once it is predicted to gain under 4 meV more in the first or 8 meV in the second, and that gain is counted. One that runs out of steps may have up to 50 meV left. The size correction (after Kumagai and Oba) uses a static permittivity of 24 to 39 by axis.", "Where La has a partly filled d or f shell, its levels are less sure, since its starting structures and spins come from semilocal functionals, and a hybrid too can misplace such a shell.", "Only the nearest neighbours are listed, so longer bonds may be left out.", "The remaining notes are on the crystal's structure and ground state.", "In a wide-gap oxide of Ti, V, Nb, Ta, Mo or W, the gap in r²SCAN is typically 0 to 15% below the measured edge of absorption, by our tests."], "caution": "Some of these results are doubtful; see the notes after them.", "values": {"host_band_gap_eV": 6.21, "stable_charges": [3, 2, 1, 0], "further_charges_may_be_stable": true, "transition_levels": [{"charges": "+3/+2", "above_valence_band_eV": 1.66, "below_conduction_band_eV": 4.54}, {"charges": "+2/+1", "above_valence_band_eV": 4.94, "below_conduction_band_eV": 1.27}, {"charges": "+1/0", "above_valence_band_eV": null, "below_conduction_band_eV": null}], "capture_of_a_carrier": {"charge_before": 3, "captures": "electron", "zero_phonon_line_eV": 4.54, "relaxation_energy_eV": 1.76, "mean_phonon_energy_meV": 57, "huang_rhys_factor": 31.0, "classical_barrier_to_nonradiative_capture_eV": 1.09, "emission_peak_if_radiative_eV": 2.78, "emission_width_at_300_K_eV": 0.83}}, "structure": {"cell": {"a": 5.137, "c": 13.885}, "sites": [["Li", "6a", 0, 0, 0], ["Nb", "6a", 0, 0, 0.2178], ["O", "18b", 0.0448, 0.3436, 0.2808]], "relaxed_in": "r²SCAN", "starting_structure": "a measured one from the Crystallography Open Database"}, "ground_state": {"method": "r²SCAN", "program": "our DFT code", "energy_above_hull_meV_per_atom": 0, "magnetic_order": "none"}, "notes_on_the_results": {"notes": ["VASP then relaxed the perfect cell and three of the defect's structures in DD-RSH-CAM, on the same lattice. The perfect cell's atoms moved by up to 0.04 Å, which gained 0.47 eV, and the defect's structures were given the same moves beforehand. The valence-band top is the perfect cell's highest level, moved by r²SCAN's step from its k-point to the true top. The gap of 6.21 eV is DD-RSH-CAM's by our DFT code on r²SCAN's structure, plus the 0.15 eV by which relaxing widened it at the cell's k-point. DD-RSH-CAM's share of exact exchange falls from 100% at short range to 20% at long range, which is the inverse of the crystal's electronic permittivity, and is half way between at 0.3 Å. Where a band edge is made of d levels whose shell isn't full, DD-RSH-CAM's gap can be far too wide: by 1 to 3 eV in the monoxides from MnO to NiO (Liu et al., 2020, J. Phys.: Condens. Matter 32, 015502). In our tests it is 0.7 eV too wide in TiO₂, whose shell is empty, and in LiCoO₂, whose cobalt has no moment, it is 6.5 eV where HSE06 gives 4.2.", "With r²SCAN, VASP also relaxed the states that are stable or nearly so in a larger supercell, of 190 atoms whose images lie 13.7 Å apart, and corrected them likewise. That changed their energies by +0.21 eV at +3, +0.10 eV at +2 and 0.00 eV at +1. DD-RSH-CAM wasn't run in that cell, and its energies at those charges are given the same changes. A still larger cell might move a level by up to as much again, either way.", "As the Fermi level rises through the gap, the defect's charge goes from +3 to +2, then +1, then 0. (+3/+2) lies 1.66 eV above the valence-band top and 4.54 eV below the conduction-band bottom. (+2/+1) lies 4.94 eV above the valence-band top and 1.27 eV below the conduction-band bottom. (+1/0) isn't settled: at a charge of 0, a further electron may well be held like the one before it, but this method can't show by how much. It isn't known whether the defect can turn negative.", "Counting from the valence-band top, the study from r²SCAN's energies, in HSE06's gap of 5.0 eV, has (+3/+2) at 0.74 eV; (+2/+1) at 4.35 eV; (+1/0) not settled. That puts (+3/+2) 4.29 eV and (+2/+1) 0.68 eV below HSE06's conduction-band bottom. That study's energy at a charge of +1 isn't plain r²SCAN's, whose self-interaction tends to spread a carrier. The trapped electron's energy is taken from its orbital, as calculated in the same structure without that carrier. Not all of that study's levels are settled.", "At a charge of +2, it has 6 O at 2.25 to 2.56 Å, where Li had 6 O at 2.08 to 2.26 Å, and lies 0.5 Å off the site. At a charge of +1, with one unpaired electron and 68% of the atoms' spin on one Nb, it has 6 O at 2.24 to 2.59 Å, where Li had 6 O at 2.08 to 2.26 Å, and lies 0.5 Å off the site. At a charge of +3, with one unpaired electron and 75% of the atoms' spin on one O, it has 6 O at 2.25 to 2.59 Å, where Li had 6 O at 2.08 to 2.26 Å, and lies 0.6 Å off the site.", "The defect's own relaxation in DD-RSH-CAM gained 0.28 eV at +3, 0.11 eV at +2 and 0.15 eV at +1. With self-interaction taken out, the study in r²SCAN traps an electron 0.68 eV from the conduction-band bottom, at a charge of +1. Methods can differ by half an eV or more on such a carrier, even on one structure.", "At a charge of +3 the defect can capture an electron from the conduction-band bottom, which frees 4.54 eV. The atoms then move, by 3.3 amu^½ Å in mass-weighted distance, and give 1.76 eV to phonons, so the emission peaks at 2.78 eV. Of that relaxation, 0.26 eV is the correction for the cell's size, mostly for the ions' polarisation beyond it. The motion and its forces are only those within the cell. By the forces that set off that motion, the phonons' mean energy is 57 meV, and so the Huang–Rhys factor is 31. That makes the band 0.75 eV wide at half its height in the cold, and 0.83 eV at 300 K. The two states' parabolas cross 1.1 eV up, which is the classical barrier to capture without light. Any error in DD-RSH-CAM's gap passes into these energies. Stiff modes rule the phonons' mean energy, so the Huang–Rhys factor is a lower bound. This hybrid's light wasn't checked against measurement.", "In the study in r²SCAN, the last hole at a charge of +3 is bound hardly more deeply, if at all, than one that traps itself in the perfect crystal, which gains 0.73 eV with its self-interaction avoided. So it may belong or pass to the host, and that charge may not be stable.", "The functionals r²SCAN, HSE06 and DD-RSH-CAM agree that this defect can turn positive (a donor level), but not on its charges: in r²SCAN it is stable at a charge of +3, +2 and +1; in HSE06 and DD-RSH-CAM at +3, +2, +1 and 0. A level counts here however deep it is, and needn't dope the crystal. In r²SCAN a state at a disputed charge isn't counted, so that difference may not be real. Further charges may be stable in each. Of the levels that can be compared, (+3/+2) differs most: r²SCAN, HSE06 and DD-RSH-CAM put it 15%, 14% and 27% of the way up their gaps, and differ by 13% of the gap. Levels that aren't settled in r²SCAN, HSE06 or DD-RSH-CAM are left out of this comparison, and the functionals may differ more on those. These results aren't independent: each hybrid starts from r²SCAN's structures and spins and tries no other charge, and r²SCAN takes HSE06's band edges.", "Across a series of dopants on Li's site in this crystal, r²SCAN, HSE06 and DD-RSH-CAM mostly agree on the trend of the levels that all three give as values. Among 10 dopants, 13 pairs of those levels have the same charges and lie at least 5% of the gap apart in some functional, and all three put 11 of these pairs in the same order. That leaves out any level that one of them doesn't settle, on which they may agree less. On whether a dopant can turn positive, negative, both or neither anywhere in the gap, they agree for 7 of the 7 whose stable charges all three give."]}, "run_times": {"this_property": ["Our DFT code, r²SCAN DFPT permittivity and Born charges with their ground state (10 atoms, 108 k-points, further k-points of its own for the field's response): 11 s on 4 vCPUs (Intel Xeon).", "Our DFT code, RPA@r²SCAN dielectric matrix at one q-point with its ground state (10 atoms, 4 k-points, 950 empty bands, 150 eV screening cutoff): 3 s on 16 vCPUs (AMD EPYC).", "Our DFT code, DD-RSH-CAM single point (10 atoms, 4×4×4 k-mesh): 25 s on 16 vCPUs (AMD EPYC).", "Our DFT code, DD-RSH-CAM's screened stand-in single point with band energies (10 atoms, 4×4×4 k-mesh, bands at 5 k-points): 25 s on 16 vCPUs (AMD EPYC).", "Our DFT code, r²SCAN single point (10 atoms, 108 k-points): 6 s on 4 vCPUs (AMD EPYC).", "Our DFT code, HSE06 single point with band energies (10 atoms, 4×4×4 k-mesh, bands at 5 k-points): 23 s on 16 vCPUs (AMD EPYC).", "Our DFT code, r²SCAN single point with band energies (10 atoms, 6×6×6 k-mesh, bands at 4 k-points): 8 s on 4 vCPUs (AMD EPYC).", "Our DFT code, r²SCAN DFPT Γ-point phonons, permittivity and Born charges with their ground state (10 atoms, 108 k-points, further k-points of its own for the field's response): 26 s on 4 vCPUs (AMD EPYC 9R45).", "pydefect, finite-size charge corrections, 25 runs: 2 to 5 s each on 4 vCPUs, summing to 62 s.", "Its runs, timed or not, include those on the perfect crystal, and the semilocal search for the defect's structures."]}}